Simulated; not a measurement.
{"subject": "Diffusion of one Al adatom on Ta(100)", "series": ["Adatoms on Ta(100), in which the adatom changes", "Al adatoms on metals' bcc (100) faces, in which the substrate's metal changes"], "substrate": "The cell has Ta₉₆ and one adatom, in 13.18 × 13.18 Å at 90°, and is 23.7 Å high. It was cut from the bcc crystal (a = 3.294 Å in r²SCAN+rVV10), and its lowest 32 atoms are held. The clean slab was relaxed in each semilocal method, also from one random shake, which found nothing lower by over 0.02 eV. No other reconstruction was tried, whatever the real face does.", "method": {"r²SCAN+rVV10": "Plane-wave PAW in the DFT code, with a cutoff of 450 eV (the middle of a smooth one), 3 × 3 k-points centred on Γ, Gaussian smearing of 0.15 eV extrapolated to zero, and a dipole correction. Sites and saddles were run without spin, unless a test of each found a lower magnetic state. Each site and saddle is converged to 0.03 eV/Å on DFT's own forces, and each saddle's DFT curvature along its path is negative or nearly zero, unless a doubt says otherwise. Forces had an SCF tolerance of 1e-6 eV an atom, which is looser than the default. Each energy had the default, and the program's search for lower electronic states.", "PBEsol": "Converged in the same way at its own lattice constant (-0.4%), with a cutoff of 420 eV. Its points began at r²SCAN+rVV10's, and it had no search of its own for other sites or paths.", "RPBE": "Converged in the same way at its own lattice constant (+1.4%), with a cutoff of 420 eV. Its points began at r²SCAN+rVV10's, and it had no search of its own for other sites or paths.", "search": "The learned potential PET-MAD-S v1.6.0, corrected to this case's 17 r²SCAN+rVV10 points, proposed the structures. From 5 unlike places it found 1 site and traced 1 path between sites, and 2 exchanges with one surface atom, of which DFT followed the lowest if it came within about 0.6 eV of the hops. Every energy here is DFT's, but which sites a saddle joins, and the stability of each point in other directions, rest on that corrected potential.", "left_out": "The energies have no zero-point or thermal part, and no spin–orbit coupling. The cell is neutral, and the surface has no defects but those named."}, "known_errors": ["Against 87 measured barriers on flat faces, mostly of metals, r²SCAN+rVV10's median error is 26% (0.08 eV), more often too high than too low, which misses our mark of 20%. Between cases that share an adatom or a substrate and differ by over 0.1 eV, it has the right order in 169 of 186 pairs, with a mean error of 47% of the mean difference. The measurements have errors too, and those of different laboratories sometimes differ severalfold. On the 67 that all three have, the median errors are 25% in r²SCAN+rVV10, 26% in PBEsol and 19% in RPBE.", "Against 26 measured adsorption energies of metal atoms, nearly all on metals, r²SCAN+rVV10's median error is 26% (0.53 eV; always guessing the measured median gives 15%), and it binds too strongly in 21. That misses our mark of 10%.", "A harder search from other starts, begun on another potential, was made for 24 random cases of this sort. It changed none of 31 barriers by over 0.03 eV, and 2 more had a value in only one of the searches. Rearranged structures are only met by chance, and it met one over 0.1 eV below the usual search's lowest in 1 of those cases. In one its lowest site was 1.6 eV (20%) higher.", "In 15 random cases on flat metals, two more layers with a finer k-mesh and more vacuum changed barriers by a mean of 0.01 eV (2% of their mean size) and at most 0.03 eV, and adsorption energies by a mean of 0.04 eV (1% or less of their mean size) and at most 0.14 eV. In 1 case the larger cell gave no barrier. In one more the two cells' lowest sites were unlike structures, 2.8 eV apart.", "In 11 random cases on flat metals, a wider cell changed barriers by a mean of 0.01 eV (3% of their mean size) and at most 0.07 eV, and adsorption energies by a mean of 0.04 eV (1% of their mean size) and at most 0.11 eV. In one more the two cells' lowest sites were unlike structures, 1.1 eV apart."], "meanings": "An adsorption energy is from the clean slab and the free atom, and is negative where the atom binds. A barrier for hopping is the highest saddle on the lowest route that was found from the adatom's lowest site to a copy of it, less that site's energy. A structure counts as rearranged, and not as a site, if an atom of the slab has left its place, or if the adatom lies over 2 Å below where it would touch the slab from above (by covalent radii). In an exchange the adatom takes a surface atom's place, and that atom becomes the adatom. Its barrier also counts from the lowest site.", "energies_eV": {"barrier for hopping, in the easiest direction": {"r²SCAN+rVV10": 1.439, "PBEsol": 1.352, "RPBE": 1.27}, "barrier for exchange with a surface atom": {"r²SCAN+rVV10": 1.921, "PBEsol": 1.772, "RPBE": 1.701}, "adsorption energy": {"r²SCAN+rVV10": -4.537, "PBEsol": -4.477, "RPBE": -3.817}, "energy after an exchange, from the adatom's lowest site": {"r²SCAN+rVV10": 1.223}}, "agreement_between_methods": ["The barrier for hopping spans 0.169 eV among these 3 methods, or 12% of their mean size.", "The adsorption energy spans 0.720 eV among these 3 methods, or 17% of their mean size.", "Of the easiest hop and exchange, the easiest hop is lower in r²SCAN+rVV10, PBEsol and RPBE.", "They agree on the sign of each energy that more than one of them gives."], "rates_per_second": {"about": "At 25, 100, 250 and 400 °C, for crossing one copy of that saddle from the site that its barrier counts from, by transition-state theory with no tunnelling or recrossing. Every method takes r²SCAN+rVV10's prefactors, which treat the adatom alone, on a held slab, as a quantum harmonic oscillator. The prefactors haven't been checked against measurements, and an error of 0.1 eV in a barrier changes a rate 49-fold at 25 °C and 5.6-fold at 400 °C.", "hopping, in the easiest direction": {"prefactor": "8.1e12, 7.9e12, 7.8e12, 7.7e12 (from vibrations of 7.3, 7.3 and 8.0 THz at the site, and 7.0 and 7.9 THz across the saddle)", "r²SCAN+rVV10": "3.8e-12, 2.9e-7, 1.1e-1, 1.3e2", "PBEsol": "1.1e-10, 4.3e-6, 7.3e-1, 5.8e2", "RPBE": "2.8e-9, 5.6e-5, 4.5e0, 2.4e3", "fastest_over_slowest": "7.2e2, 1.9e2, 42, 18"}, "exchange with a surface atom": {"prefactor": "8.1e12, 7.9e12, 7.8e12, 7.7e12 (assumed to be that for hopping in the easiest direction, so these rates may be tenfold off or more)", "r²SCAN+rVV10": "2.7e-20, 9.0e-14, 2.4e-6, 3.2e-2", "PBEsol": "9.0e-18, 9.2e-12, 6.6e-5, 4.2e-1", "RPBE": "1.4e-16, 8.4e-11, 3.2e-4, 1.4e0", "fastest_over_slowest": "5.2e3, 9.4e2, 1.3e2, 44"}}, "routes_in_r²SCAN+rVV10": {"barrier for hopping, in the easiest direction": "Routes of this height span the whole plane. On the corrected potential one of them has 1 move, of 3.3 Å, and advances by (3.3, 0.0) Å.", "barrier for exchange with a surface atom": "On the corrected potential the Ta atom that is pushed out ends 4.5 Å from where the adatom was."}, "sites_and_saddles_in_r²SCAN+rVV10": {"lowest site": {"place": "a fourfold hollow", "nearest_neighbours_A": "4 Ta at 2.74, 1 Ta at 2.90", "height_over_the_clean_slab's_outermost_atom_A": 1.47, "most_displaced_atom_of_the_slab": "Ta, by 0.08 Å", "adatom's_Bader_charge_e": 0.13, "adatom's_Hirshfeld_moment_muB": 0.0, "change_in_the_work_function_eV": 0.13, "atoms_around_the_adatom_A": "Al 0.00 0.00 0.00; Ta 1.67 -1.67 -1.39; Ta 1.67 1.67 -1.39; Ta -1.67 -1.67 -1.39; Ta -1.67 1.67 -1.39; Ta 0.00 0.00 -2.90"}, "saddle of the hop": {"energy_over_the_lowest_site_eV": 1.439, "place": "a bridge", "nearest_neighbours_A": "2 Ta at 2.62", "height_over_the_clean_slab's_outermost_atom_A": 1.8, "most_displaced_atom_of_the_slab": "Ta, by 0.31 Å", "adatom's_Bader_charge_e": 0.21, "adatom's_Hirshfeld_moment_muB": 0.0, "change_in_the_work_function_eV": 0.04, "adatom's_rough_share_of_the_motion_along_the_path": 0.96, "atoms_around_the_adatom_A": "Al 0.00 0.00 0.00; Ta 1.95 0.00 -1.74; Ta -1.95 0.00 -1.74; Ta 0.00 1.58 -3.15; Ta 0.00 -1.59 -3.15; Ta 1.69 3.22 -1.78; Ta -1.69 3.22 -1.78; Ta 1.69 -3.23 -1.78; Ta -1.69 -3.23 -1.78"}, "saddle of the exchange": {"energy_over_the_lowest_site_eV": 1.921, "nearest_neighbours_A": "1 Ta at 2.62, 1 Ta at 2.71, 2 Ta at 2.81", "height_over_the_clean_slab's_outermost_atom_A": 0.88, "most_displaced_atom_of_the_slab": "Ta, by 1.70 Å, with its neighbours 1 Ta at 2.62, 2 Ta at 2.67, 1 Al at 2.71, 1 Ta at 3.07 Å", "adatom's_Hirshfeld_moment_muB": 0.0, "change_in_the_work_function_eV": 0.08, "adatom's_rough_share_of_the_motion_along_the_path": 0.4, "atoms_around_the_adatom_A": "Al 0.00 0.00 0.00; Ta 0.81 0.81 -2.36; Ta -1.92 -1.92 -0.02; Ta -0.86 2.54 -0.83; Ta 2.54 -0.86 -0.83; Ta -2.42 0.64 -2.13; Ta 0.64 -2.43 -2.13; Ta 2.37 2.37 -0.88; Ta -0.87 -0.87 -3.98"}, "end of the exchange": {"energy_over_the_lowest_site_eV": 1.223, "nearest_neighbours_A": "1 Ta at 2.65, 1 Ta at 2.69, 2 Ta at 2.78, 1 Ta at 2.94, 1 Ta at 3.15, 2 Ta at 3.16", "height_over_the_clean_slab's_outermost_atom_A": 0.07, "most_displaced_atom_of_the_slab": "Ta, by 2.55 Å, with its neighbours 2 Ta at 2.65, 1 Al at 2.69, 1 Ta at 2.73, 1 Ta at 2.76 Å", "place": "in the place of the atom that it pushed out", "adatom's_Bader_charge_e": 0.31, "adatom's_Hirshfeld_moment_muB": 0.0, "change_in_the_work_function_eV": -0.12, "atoms_around_the_adatom_A": "Al 0.00 0.00 0.00; Ta 1.53 1.53 -1.53; Ta -1.70 -1.69 1.23; Ta 1.50 -1.80 -1.49; Ta -1.81 1.50 -1.49; Ta -1.78 -1.78 -1.52; Ta 3.15 -0.15 -0.07; Ta -0.14 -0.14 -3.15; Ta -0.15 3.15 -0.07; Ta -0.26 -3.58 0.05; Ta -3.59 -0.25 0.05"}}, "clean_surface": {"work_function_eV": {"r²SCAN+rVV10": 3.9, "PBEsol": 3.87, "RPBE": 3.62}, "top_layer's_d_band_centre_from_the_Fermi_level_eV": {"r²SCAN+rVV10": {"Ta": 0.92}}}, "free_atom": {"moment_muB": {"r²SCAN+rVV10": 1.0, "PBEsol": 1.0, "RPBE": 1.0}}, "run_times": ["r²SCAN+rVV10 relaxation of a bulk metal in the DFT code (1 atoms): 12 s on 8 vCPUs (AMD EPYC).", "r²SCAN+rVV10 relaxation of a clean slab (96 atoms): 1,426 s on 16 vCPUs (AMD EPYC).", "search for sites and paths on the learned potential PET-MAD-S v1.6.0 (97 atoms): 142 s on 8 vCPUs (AMD EPYC).", "r²SCAN+rVV10 single points that steer the search in the DFT code, 2 runs (97 atoms): 12 to 25 s each on one H100.", "search for sites and paths on the learned potential PET-MAD-S v1.6.0, corrected to the DFT points so far, 2 runs (97 atoms): 119 to 344 s each on 8 vCPUs (AMD EPYC, Intel Xeon).", "r²SCAN+rVV10 points that settle a minimum, and its search for lower states, in the DFT code, 2 runs (97 atoms): 68 to 78 s each on one H100.", "r²SCAN+rVV10 points that settle a saddle, and its search for lower states, in the DFT code, 2 runs (97 atoms): 77 to 80 s each on one H100.", "r²SCAN+rVV10 single point of a clean slab, with the search for lower states, in the DFT code (96 atoms): 3,203 s on 16 vCPUs (AMD EPYC).", "r²SCAN+rVV10 states of a free atom in the DFT code (1 atoms): 222 s on 8 vCPUs (AMD EPYC).", "r²SCAN+rVV10 single points for the adatom's vibrations in the DFT code, 2 runs (97 atoms): 31 to 33 s each on one H100.", "PBEsol relaxation of a bulk metal in the DFT code (1 atoms): 8 s on 8 vCPUs (AMD EPYC).", "PBEsol relaxation of a clean slab, 2 runs (96 atoms): 50 to 502 s each on 16 vCPUs (AMD EPYC).", "PBEsol single point of a clean slab, with the search for lower states, in the DFT code (96 atoms): 601 s on 16 vCPUs (AMD EPYC).", "PBEsol states of a free atom in the DFT code (1 atoms): 65 s on 8 vCPUs (AMD EPYC).", "PBEsol points that settle a minimum, and its search for lower states, in the DFT code (97 atoms): 35 s on one H100.", "PBEsol points that settle a saddle, and its search for lower states, in the DFT code, 2 runs (97 atoms): 48 to 51 s each on one H100.", "RPBE relaxation of a bulk metal in the DFT code (1 atoms): 9 s on 8 vCPUs (AMD EPYC).", "RPBE relaxation of a clean slab, 2 runs (96 atoms): 108 to 612 s each on 16 vCPUs (AMD EPYC, Intel Xeon).", "RPBE single point of a clean slab, with the search for lower states, in the DFT code (96 atoms): 774 s on 16 vCPUs (Intel Xeon).", "RPBE states of a free atom in the DFT code (1 atoms): 41 s on 8 vCPUs (AMD EPYC).", "RPBE points that settle a minimum, and its search for lower states, in the DFT code (97 atoms): 43 s on one H100.", "RPBE points that settle a saddle, and its search for lower states, in the DFT code, 2 runs (97 atoms): 46 to 49 s each on one H100."]}